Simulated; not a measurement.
{"formula": "TlNdS2", "space_group": "R-3m", "property": "point defect", "of": {"defect": "S vacancy"}, "method": {"name": "r²SCAN+rVV10 supercell at one k-point, searched from several starting structures in PBEsol, corrected for its size, and set against HSE06's band edges", "program": "VASP 6.6.1, with our DFT code for the band edges and the permittivity, and pydefect 0.10.1 for the correction", "known_error": "Seven anion vacancies' levels were 0.6 eV from measured ones on average; formation energies were 0.5 eV off for Schottky and Frenkel pairs, nearly all in halides, and a like calculation of neutral oxygen vacancies was 0.8 eV off."}, "notes": ["Charges from +2 to 0 were calculated, in a supercell of 48 atoms whose images lie 11.4 Å apart. There, at one mean-value k-point, away from Γ, VASP relaxed six defect structures with PBEsol, and then, with r²SCAN+rVV10, the best at each charge that the defect held. A relaxation stops, often at its first step in the second functional, once it is predicted to gain under 4 meV more in the first or 8 meV in the second, and that gain is counted. One that runs out of steps may have up to 50 meV left. The size correction (after Kumagai and Oba) uses a static permittivity of 20 to 27 by axis.", "The remaining notes are on the crystal's structure and ground state.", "Nd is calculated as trivalent, with its 4f electrons held in the core, so their moment and levels are left out. Its PAW file is pslibrary's, regenerated with an added f projector that was set by agreement with VASP.", "The gap in r²SCAN+rVV10 is typically 20 to 30% too narrow, by our tests.", "The ground state's values with spin–orbit coupling are our DFT code's without it, plus the changes that VASP finds in r²SCAN, since our DFT code can't add it with our PAW files that hold 4f electrons in the core."], "caution": "Some of these results are doubtful; see the notes after them.", "structure": {"cell": {"a": 4.145, "c": 22.288}, "sites": [["Tl", "3a", 0, 0, 0], ["Nd", "3b", 0, 0, 0.5], ["S", "6c", 0, 0, 0.2358]], "relaxed_in": "r²SCAN+rVV10", "starting_structure": "a calculated one from the Materials Project"}, "values": {"host_band_gap_eV": 2.16, "stable_charges": null, "transition_levels": [{"charges": "+2/+1", "above_valence_band_eV": 0.95, "below_conduction_band_eV": 1.21}, {"charges": "+1/0", "above_valence_band_eV": 1.34, "below_conduction_band_eV": 0.82}], "formation_energy_with_fermi_level_at_valence_band_top_eV": {"+2": 0.68, "+1": 1.63, "0": 2.97}, "formation_energy_with_fermi_level_in_mid_gap_eV": 2.71, "growth_for_these_energies": {"favours_the_defect": "most", "chemical_potentials_from_elements_at_0_K_eV": {"S": -1.36}, "in_equilibrium_with": ["elemental Tl", "solid Nd₂S₃ from the Materials Project"]}, "opposite_growth": {"chemical_potentials_from_elements_at_0_K_eV": {"S": -0.23}, "in_equilibrium_with": ["solid Nd₁₀S₁₉ from the Materials Project", "solid Tl₂S from the Materials Project"], "adds_to_formation_energy_eV": 1.13}, "unpaired_electrons": {"+2": 0, "+1": 1, "0": 0}, "capture_of_a_carrier": {"charge_before": 2, "captures": "electron", "zero_phonon_line_eV": 1.21, "relaxation_energy_eV": 0.42, "mean_phonon_energy_meV": 15, "huang_rhys_factor": 27.1, "classical_barrier_to_nonradiative_capture_eV": 0.38, "emission_peak_if_radiative_eV": 0.79, "emission_width_at_300_K_eV": 0.35}}, "ground_state": {"method": "r²SCAN+rVV10", "program": "our DFT code", "energy_above_hull_meV_per_atom": 0, "magnetic_order_without_4f_moments": "none"}, "notes_on_the_results": {"notes": ["Aligned by the mean electrostatic potential, HSE06's valence-band top lies 0.19 eV below r²SCAN+rVV10's, and its conduction-band bottom 0.20 eV above r²SCAN+rVV10's, whose gap is 1.76 eV with the supercell's settings. These values leave out spin–orbit coupling, which hardly changes the ground state's gap. The 4f electrons of Nd are held in the core, so any band edge, level or trapping that they would bring is left out. Unless it is said below, a deep level stays put while those edges move, so its depth changes by that edge's shift.", "At a charge of +2, its 3 nearest Nd (at first 2.85 Å away) move about 0.25 Å outwards, and its 3 nearest Tl (at first 3.23 Å away) move about 0.15 Å outwards. At a charge of +1, with one unpaired electron and 74% of the atoms' spin on three Nd and three Tl, its 3 nearest Nd (at first 2.85 Å away) move about 0.1 Å outwards, and its 3 nearest Tl (at first 3.23 Å away) move about 0.05 Å inwards. At a charge of 0, its 3 nearest Nd (at first 2.85 Å away) move about 0.1 Å outwards, and its 3 nearest Tl (at first 3.23 Å away) move about 0.3 Å inwards.", "At a charge of +2 the defect can capture an electron from the conduction-band bottom, which frees 1.21 eV. The atoms then move, by 6.6 amu^½ Å in mass-weighted distance, and give 0.42 eV to phonons, so the emission peaks at 0.79 eV. Of that relaxation, 0.16 eV is the correction for the cell's size, mostly for the ions' polarisation beyond it. The motion and its forces are only those within the cell. By the forces that set off that motion, the phonons' mean energy is 15 meV, and so the Huang–Rhys factor is 27. That makes the band 0.19 eV wide at half its height in the cold, and 0.35 eV at 300 K. The two states' parabolas cross 0.38 eV up, which is the classical barrier to capture without light. Any error in HSE06's gap passes into these energies. Stiff modes rule the phonons' mean energy, so the Huang–Rhys factor is a lower bound. In our tests in GaN, this method's emission peaks were 0.15 to 0.9 eV too low.", "No run was made at a negative charge, since the search stops where PBEsol shows no level of the defect's own for more electrons, so such a state isn't ruled out.", "A separate search, for the crystal's doping limits, found this defect lower, with a formation energy at the valence-band top of 6.64 eV at a charge of −2 and 8.44 eV at −3. So which charges are stable isn't settled, nor is any level or energy that this undercuts. With the Fermi level at the conduction-band bottom, Tl on S's site and a distant vacancy of Tl together cost 1.9 eV less, so there this vacancy may turn into such a pair.", "These numbers aren't settled, and are only for information. The charges that came out stable are +2, +1 and 0."]}, "run_times": {"this_property": ["Our DFT code, r²SCAN single point, 2 runs (4 atoms): 5 s (100 k-points) and 6 s (392 k-points) on 4 vCPUs (AMD EPYC).", "Our DFT code, r²SCAN single point with band energies, 3 runs (4 atoms): from 6 s (100 k-points, bands at 42 k-points) to 8 s (100 k-points, bands at 68 k-points) on 4 vCPUs (AMD EPYC), summing to 20 s.", "Our DFT code, HSE06 single point with band energies, 2 runs (4 atoms, 100 k-points): 2.1 min (bands at 1 k-point) and 2.5 min (bands at 3 k-points) on 16 vCPUs (AMD EPYC).", "Our DFT code, r²SCAN DFPT Γ-point phonons, permittivity and Born charges with their ground state (4 atoms, 196 k-points, 256-point k-mesh for the field's response in a reduced basis, 1,920-point k-mesh for the sum of the electric susceptibility): 4.1 min on 4 vCPUs (AMD EPYC).", "pydefect, finite-size charge corrections, 8 runs: 2 to 3 s each on 4 vCPUs, summing to 19 s.", "Its runs, timed or not, include those on the perfect crystal, and any on an element, but not those behind its hull of competing phases."]}}